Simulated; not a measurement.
{"formula": "CaVP2O7", "space_group": "P-1", "property": "electric field gradients and quadrupole couplings", "method": {"name": "r²SCAN+U (U = 1 eV on V)", "program": "dft", "known_error": "In our tests on 74 crystals, none a known magnet or with a U, 83 quadrupole couplings lay typically 10% from the measured ones, but small ones can be far off, and in four salts with nearly degenerate d orbitals Fe's Mössbauer splittings were mostly 1.6 to 3 times too large."}, "notes": ["The gradients are for atoms at rest. Vzz is the tensor's principal value of largest size. A coupling is the size of eQVzz/h, for the isotope's tabulated quadrupole moment Q (Stone, IAEA, INDC(NDS)-0833, 2021). A site's number counts its element's sites in the structure's order.", "The gradients are those of the magnetic state, whose order, uneven filling of the orbitals or slight distortion can give a site a gradient or an asymmetry that the structure's symmetry forbids. Where it makes a site's atoms differ, the largest is given. An NQR line leaves out the hyperfine field of that order, which would split it.", "The remaining notes are on the crystal's structure and ground state.", "In our tests on oxides, the gap in r²SCAN with a U missed measured ones by 0.5 eV on average, and was about as often too wide as too narrow.", "r²SCAN+U can choose the wrong magnetic order, or give one to a crystal that really has none."], "structure": {"cell": {"a": 6.493, "b": 6.59, "c": 6.606, "alpha": 66.01, "beta": 87.29, "gamma": 82.97}, "sites": [["Ca", "2i", 0.1284, 0.2363, 0.3105], ["V", "2i", 0.3508, 0.3988, 0.7225], ["P", "2i", 0.1428, 0.7353, 0.2415], ["P", "2i", 0.3725, 0.8631, 0.8215], ["O", "2i", 0.0248, 0.3839, 0.8052], ["O", "2i", 0.0648, 0.8817, 0.3596], ["O", "2i", 0.2317, 0.8999, 0.0155], ["O", "2i", 0.2636, 0.708, 0.757], ["O", "2i", 0.322, 0.5543, 0.3612], ["O", "2i", 0.3733, 0.1003, 0.6468], ["O", "2i", 0.414, 0.2423, 0.0762]], "relaxed_in": "r²SCAN+U (U = 1 eV on V)", "starting_structure": "a calculated one from the Materials Project"}, "values": {"sites": {"Ca": {"Vzz_1e21_V_per_m2": 3.31, "asymmetry": 0.45, "isotope": "43Ca", "quadrupole_coupling_size_MHz": 3.26, "highest_NQR_line_MHz": 0.684}, "V": {"Vzz_1e21_V_per_m2": -0.96, "asymmetry": 0.42, "Vzz_axis": "at 22° to its shortest bond (to O)", "isotope": "51V", "quadrupole_coupling_size_MHz": 1.21, "highest_NQR_line_MHz": 0.254}, "P1": {"Vzz_1e21_V_per_m2": 4.44, "asymmetry": 0.45}, "P2": {"Vzz_1e21_V_per_m2": 6.87, "asymmetry": 0.26}, "O1": {"Vzz_1e21_V_per_m2": 8.11, "asymmetry": 0.23, "isotope": "17O", "quadrupole_coupling_size_MHz": 5.02, "highest_NQR_line_MHz": 1.49}, "O2": {"Vzz_1e21_V_per_m2": 8.43, "asymmetry": 0.39, "isotope": "17O", "quadrupole_coupling_size_MHz": 5.22, "highest_NQR_line_MHz": 1.52}, "O3": {"Vzz_1e21_V_per_m2": 13.0, "asymmetry": 0.38, "isotope": "17O", "quadrupole_coupling_size_MHz": 8.08, "highest_NQR_line_MHz": 2.36}, "O4": {"Vzz_1e21_V_per_m2": 8.78, "asymmetry": 0.34, "isotope": "17O", "quadrupole_coupling_size_MHz": 5.43, "highest_NQR_line_MHz": 1.59}, "O5": {"Vzz_1e21_V_per_m2": 7.96, "asymmetry": 0.43, "isotope": "17O", "quadrupole_coupling_size_MHz": 4.93, "highest_NQR_line_MHz": 1.43}, "O6": {"Vzz_1e21_V_per_m2": 8.77, "asymmetry": 0.42, "isotope": "17O", "quadrupole_coupling_size_MHz": 5.43, "highest_NQR_line_MHz": 1.58}, "O7": {"Vzz_1e21_V_per_m2": 8.73, "asymmetry": 0.62, "isotope": "17O", "quadrupole_coupling_size_MHz": 5.4, "highest_NQR_line_MHz": 1.52}}}, "ground_state": {"method": "r²SCAN+U", "program": "dft", "energy_above_hull_meV_per_atom": 0, "magnetic_order": "antiferromagnetic"}, "notes_on_the_results": {"notes": ["By Löwdin's projections, V's d orbitals hold 3.50 electrons, and dxy + dx²−y² − (dxz + dyz)/2 − dz² is +0.04, with z along the axis of Vzz. These counts move charge from anions to cations, so they compare only between sites with like neighbours, and to about 0.03 electron. A positive imbalance makes Vzz more positive, but uneven p orbitals, which aren't counted, often outweigh it."]}, "run_times": {"this_property": ["r²SCAN+U single point with electric field gradients (44 atoms, 90 k-points, spin-polarised): 51 s on 16 vCPUs (AMD EPYC).", "r²SCAN+U single point (44 atoms, 90 k-points, spin-polarised): 61 s on 16 vCPUs (AMD EPYC).", "Together these used 30 vCPU-minutes."]}}